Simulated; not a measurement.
{"material": "Sc₃Si₅ on AlGaAs₂(001)", "family": "semiconductors under one contact", "design": {"semiconductor": "AlGaAs2", "face": "(001)", "contact": "Sc3Si5"}, "name": "Sc₃Si₅ on AlGaAs₂(001)", "semiconductor": "AlGaAs2", "semiconductor_face": "(001)", "contact": "Sc3Si5", "contact_structure": "AlB₂ type with ordered vacancies", "contact_space_group": "P-62m", "spin": "none, so any magnetic order is left out", "terminating_element": null, "segregated_element": null, "method": "Periodic cells of alternating semiconductor and contact, each with two interfaces and its own orientation of the contact, which takes the strain. The learned potential PET-MAD chose each cell's endings and arrangement. Our DFT code then relaxed all but the semiconductor's middle in r²SCAN (PAW, 480 eV). A barrier joins r²SCAN's Fermi level to the bulk's HSE06 band edges through the electrostatic potential in that middle, with spin–orbit coupling in the valence edge. It and the interface energy are means of the cell's two interfaces. The interface energy is against the bulk semiconductor and the strained contact, whose strain energy is the learned potential's, at the chemical potentials given, which are in the middle of any range that is left free, and against the pure element for any added atoms. That with no reservoir has each cell at the potentials that favour it least, of those that the two crystals allow with the difference between the two mixed elements held as given. A relaxation has settled once its forces are under 0.12 eV/Å and the next step promises under 0.03 eV, or once they are under 0.35 eV/Å and two steps have gained under 0.03 eV.", "check_against_measurements": {"summary": "The calculated electron barriers were compared with 84 published values, for cleanly laid metals and a few silicides on 16 semiconductors, and their difference between two semiconductors under one contact was 0.42 eV off (root mean square), or 0.38 eV without two partly finished cases. Diamond, SiC, GaN and ZnO were then set aside, as their barriers had been 0.6 to 1.2 eV off in separate checks of changing the contact, and on the other eleven it was 0.30 eV off, against 0.58 eV for predicting none, with barriers that were 0.16 eV too low on average, and nearly 0.4 eV on ZnS, ZnTe and CdTe. The difference between two contacts on one III–V crystal was worse than predicting none, and so was that between two nitrides or other such compounds on Si or Ge. On Ge, counting a later comparison, six of the seven contacts that were calculated under 0.35 eV measure 0.49 to 0.60. The ordered alloys, InAs, GaSb, AlSb, AlP, BP, BAs, BeTe, CdSe, the polar faces of CdS, compound contacts on any of these but Si and Ge, hole barriers, interface energies and the effect of changing the face are unchecked.", "properties": {"electron barrier": {"bar": "missed, with an error in a change of 0.42 eV, against a bar of 0.40 and 1.50 for predicting no change, once two partly finished cases are counted", "least_change_taken_as_resolved": "0.45 eV"}}, "failed": {"a barrier's change between two contacts on one III–V crystal": "an error in a change of 0.22 eV, against a bar of 0.40 and 0.17 for predicting no change", "a barrier's change between two nitrides or other such compounds on Si or Ge": "an error in a change of 0.36 eV, against a bar of 0.40 and 0.26 for predicting no change"}}, "notes": ["with one cell, the barrier is that of the arrangement found, and another search could give a different one", "arsenic's chemical potential is against its layers as r²SCAN relaxed them, which lie much further apart than in grey arsenic", "every interface is clean and at 0 K; the search lets the outer 3 to 4 Å of each crystal mix, which for a reactive metal can take up most or all of the contact, as that may be only 11 Å thick", "the search is short and can miss the lowest arrangement, and the barriers have no image lowering or band bending", "the k-mesh is shifted to leave out the zone's centre, so states at a band's very edge aren't sampled; a negative barrier means that the Fermi level lies in the band, and its size is rough", "VASP supplied the band edges' small steps from the k-mesh to the true extrema, and the spin–orbit shift", "the two mixed elements' chemical potentials differ as the energies of formation of AlAs and GaAs do, or as nearly as the contact allows", "AlGaAs₂ is an ordered crystal, which stands for the alloy with equal parts", "a parent compound's calculated gap is 0.2 to 0.4 eV too narrow, so this crystal's is probably narrower than the real alloy's"], "caution": "Some of these results are doubtful; see the notes after them.", "electron_barrier_eV": 0.82, "hole_barrier_eV": 0.92, "hse06_band_gap_eV": 1.74, "interface_energy_J_per_m2": 0.25, "interface_energy_with_no_reservoir_J_per_m2": 1.04, "values_are": "means over the cells", "cells_without_a_result": 0, "barrier_standard_error_eV": 0.18, "barrier_standard_error_is": "from the difference between a cell's two interfaces", "chemical_potentials_against_the_elements_eV": {"Al": -0.79, "Ga": -0.45, "As": -0.45, "Sc": -0.86, "Si": -0.51}, "cells": [{"contact_face": "(10-10)", "contact_strains_percent": [3.3, -4.4], "area_angstrom2": 96.7, "formula": "Al24As55Ga24Sc38Si51", "electron_barrier_eV": 0.82, "hole_barrier_eV": 0.92, "interface_energy_J_per_m2": 0.25, "rough_electron_barriers_at_the_semiconductors_upper_and_lower_faces_from_the_field_in_its_middle_eV": [1.01, 0.64], "k_mesh": [4, 2, 1], "largest_force_eV_per_angstrom": 0.098, "relaxation_settled": true, "thickest_mixed_layer_angstrom": 0.6, "contact_atoms": 89, "contact_atoms_over_3.6_angstrom_from_the_semiconductors": 64, "structure_from_the_learned_potential": {"lattice_angstrom": [[8.029, 0.0, 0.0], [0.0, 12.044, 0.0], [1.146, 3.914, 40.729]], "species": ["Si", "Si", "Si", "Si", "Sc", "Sc", "Sc", "Sc", "Si", "Si", "Si", "Si", "Si", "Sc", "Sc", "Sc", "Sc", "Si", "As", "Sc", "As", "As", "As", "As", "As", "As", "Al", "Al", "Al", "Al", "Al", "Al", "As", "As", "As", "As", "As", "As", "Ga", "Ga", "Ga", "Ga", "Ga", "Ga", "As", "As", "As", "As", "As", "As", "Al", "Al", "Al", "Al", "Al", "Al", "As", "As", "As", "As", "As", "As", "Ga", "Ga", "Ga", "Ga", "Ga", "Ga", "As", "As", "As", "As", "As", "As", "Al", "Al", "Al", "Al", "Al", "Al", "As", "As", "As", "As", "As", "As", "Ga", "Ga", "Ga", "Ga", "Ga", "Ga", "As", "As", "As", "As", "As", "As", "Al", "Al", "Al", "Al", "Al", "Al", "As", "As", "As", "As", "As", "As", "Ga", "Ga", "Ga", "Ga", "Ga", "Ga", "As", "As", "As", "As", "As", "As", "Sc", "Si", "Sc", "Sc", "Sc", "Sc", "Si", "Si", "Si", "Si", "Si", "Si", "Si", "Si", "Sc", "Sc", "Sc", "Sc", "Sc", "Sc", "Sc", "Sc", "Si", "Si", "Si", "Si", "Si", "Si", "Si", "Si", "Sc", "Sc", "Sc", "Sc", "Si", "Si", "Si", "Si", "Si", "Si", "Si", "Si", "Si", "Si", "Si", "Si", "Sc", "Sc", "Sc", "Sc", "Sc", "Sc", "Sc", "Sc", "Si", "Si", "Si", "Si", "Si", "Si", "Si", "Si", "Sc", "Sc", "Sc", "Sc", "Si", "Si", "Si", "Si"], "cartesian_positions_angstrom": [[2.067, 3.967, -15.193], [6.101, 4.122, -14.988], [2.068, 10.126, -15.016], [6.095, 10.023, -15.003], [0.11, 5.874, -15.391], [4.063, 5.894, -15.391], [0.038, 11.923, -15.345], [4.114, 11.892, -15.336], [6.063, 1.777, -14.784], [2.068, 7.786, -14.834], [2.103, 1.677, -14.696], [6.136, 7.676, -14.643], [2.144, 5.602, -13.464], [0.085, 2.964, -13.318], [0.089, 9.227, -13.266], [4.037, 3.156, -13.29], [4.044, 9.027, -13.285], [4.044, 0.13, -12.654], [0.024, 0.139, -12.568], [7.956, 6.069, -11.955], [6.044, 4.019, -11.537], [1.995, 8.022, -11.538], [6.036, 8.097, -11.524], [1.973, 3.945, -11.444], [2.117, 11.998, -11.187], [5.961, 12.054, -11.166], [5.858, 6.043, -10.014], [2.117, 6.013, -9.992], [6.062, 2.154, -9.92], [1.989, 9.881, -9.898], [6.05, 9.926, -9.887], [2.015, 2.04, -9.857], [8.003, 6.036, -8.667], [4.018, 10.017, -8.52], [4.051, 2.032, -8.513], [3.999, 6.031, -8.473], [8.033, 2.007, -8.493], [0.008, 10.046, -8.488], [0.001, 4.043, -7.142], [8.026, 8.014, -7.133], [4.024, 12.046, -7.106], [8.032, 12.05, -7.056], [4.013, 8.062, -7.053], [4.016, 3.993, -7.056], [6.016, -0.002, -5.666], [6.043, 4.029, -5.681], [6.038, 8.017, -5.678], [2.025, 0.001, -5.671], [1.991, 4.03, -5.682], [1.989, 8.017, -5.679], [6.022, 10.037, -4.256], [6.022, 2.007, -4.256], [6.022, 6.022, -4.256], [2.007, 10.037, -4.256], [2.007, 2.007, -4.256], [2.007, 6.022, -4.256], [0.0, 10.037, -2.844], [0.0, 2.007, -2.844], [0.0, 6.022, -2.844], [4.015, 10.037, -2.844], [4.015, 2.007, -2.844], [4.015, 6.022, -2.844], [0.0, 0.0, -1.422], [8.029, 4.015, -1.422], [8.029, 8.029, -1.422], [4.015, 12.044, -1.422], [4.015, 4.015, -1.422], [4.015, 8.029, -1.422], [6.022, 0.0, 0.0], [6.022, 4.015, 0.0], [6.022, 8.029, 0.0], [2.007, 0.0, 0.0], [2.007, 4.015, 0.0], [2.007, 8.029, 0.0], [6.022, 10.037, 1.411], [6.022, 2.007, 1.411], [6.022, 6.022, 1.411], [2.007, 10.037, 1.411], [2.007, 2.007, 1.411], [2.007, 6.022, 1.411], [0.0, 10.037, 2.822], [0.0, 2.007, 2.822], [0.0, 6.022, 2.822], [4.015, 10.037, 2.822], [4.015, 2.007, 2.822], [4.015, 6.022, 2.822], [0.0, 0.0, 4.245], [8.029, 4.015, 4.245], [8.029, 8.029, 4.245], [4.015, 12.044, 4.245], [4.015, 4.015, 4.245], [4.015, 8.029, 4.245], [6.023, 0.053, 5.674], [6.019, 4.021, 5.678], [6.025, 7.96, 5.68], [2.007, 0.056, 5.671], [2.007, 4.016, 5.669], [2.008, 7.962, 5.678], [2.074, 10.034, 6.948], [6.098, 10.029, 6.95], [2.016, 2.064, 7.136], [6.016, 2.062, 7.14], [1.934, 5.956, 7.154], [5.929, 5.963, 7.172], [4.103, 10.032, 8.309], [0.092, 10.029, 8.33], [0.0, 2.149, 8.574], [7.932, 5.855, 8.605], [4.009, 2.127, 8.592], [3.895, 5.902, 8.625], [0.304, 0.015, 9.697], [4.382, -0.029, 9.685], [8.012, 8.006, 9.713], [4.023, 8.077, 9.737], [3.712, 3.99, 10.332], [7.714, 3.972, 10.355], [6.011, 8.116, 11.173], [2.43, 11.952, 11.152], [6.402, 11.913, 11.186], [2.014, 8.154, 11.205], [1.602, 3.878, 11.88], [5.6, 3.923, 11.89], [7.673, 9.83, 12.238], [2.476, 10.07, 12.671], [1.159, 1.229, 12.974], [5.149, 1.266, 12.919], [1.243, 6.406, 13.025], [5.254, 6.501, 13.036], [3.21, 8.007, 14.338], [7.294, 8.04, 14.363], [3.198, 2.146, 14.523], [7.2, 2.084, 14.519], [7.212, 11.763, 14.52], [3.221, 11.852, 14.588], [7.259, 5.722, 14.754], [3.233, 5.692, 14.782], [5.166, 9.935, 14.837], [5.254, 3.921, 15.014], [1.21, 3.912, 15.039], [1.226, 10.009, 15.059], [1.231, 6.921, 16.485], [1.217, 0.93, 16.465], [5.236, 6.912, 16.48], [5.232, 0.919, 16.451], [3.246, 8.872, 16.539], [3.235, 2.897, 16.707], [7.214, 8.886, 16.563], [7.238, 2.877, 16.695], [3.235, 11.167, 16.973], [3.231, 5.184, 17.216], [7.231, 11.171, 16.954], [7.249, 5.186, 17.192], [1.219, 9.703, 18.434], [1.214, 3.652, 18.503], [5.232, 9.716, 18.424], [5.243, 3.654, 18.503], [3.236, 7.472, 18.403], [3.233, 1.32, 18.43], [7.244, 7.464, 18.4], [7.239, 1.305, 18.431], [3.228, 11.04, 19.828], [3.229, 4.996, 19.868], [7.242, 11.03, 19.836], [7.244, 4.992, 19.892], [3.233, 8.752, 20.502], [3.227, 2.711, 20.534], [7.243, 8.729, 20.526], [7.246, 2.709, 20.551], [1.217, 0.848, 20.199], [1.228, 6.874, 20.17], [5.239, 0.852, 20.212], [5.231, 6.873, 20.17], [1.207, 10.082, 21.887], [1.225, 4.057, 21.93], [5.251, 10.086, 21.888], [5.228, 4.053, 21.928], [3.226, 12.363, 21.95], [3.231, 6.304, 21.958], [7.248, 12.342, 21.97], [7.239, 6.373, 21.949], [3.228, 2.569, 23.28], [3.23, 8.569, 23.19], [7.248, 2.548, 23.304], [7.246, 8.613, 23.324], [1.238, 0.793, 23.91], [1.196, 6.805, 23.886], [5.215, 0.792, 23.905], [5.25, 6.81, 23.893], [3.226, 10.86, 23.716], [3.226, 4.862, 23.799], [7.252, 10.903, 23.808], [7.236, 4.859, 23.756]]}, "structure_relaxed_in_r2scan": {"lattice_angstrom": [[8.029, 0.0, 0.0], [0.0, 12.044, 0.0], [1.148, 3.904, 40.742]], "species": ["Si", "Si", "Si", "Si", "Sc", "Sc", "Sc", "Sc", "Si", "Si", "Si", "Si", "Si", "Sc", "Sc", "Sc", "Sc", "Si", "As", "Sc", "As", "As", "As", "As", "As", "As", "Al", "Al", "Al", "Al", "Al", "Al", "As", "As", "As", "As", "As", "As", "Ga", "Ga", "Ga", "Ga", "Ga", "Ga", "As", "As", "As", "As", "As", "As", "Al", "Al", "Al", "Al", "Al", "Al", "As", "As", "As", "As", "As", "As", "Ga", "Ga", "Ga", "Ga", "Ga", "Ga", "As", "As", "As", "As", "As", "As", "Al", "Al", "Al", "Al", "Al", "Al", "As", "As", "As", "As", "As", "As", "Ga", "Ga", "Ga", "Ga", "Ga", "Ga", "As", "As", "As", "As", "As", "As", "Al", "Al", "Al", "Al", "Al", "Al", "As", "As", "As", "As", "As", "As", "Ga", "Ga", "Ga", "Ga", "Ga", "Ga", "As", "As", "As", "As", "As", "As", "Sc", "Si", "Sc", "Sc", "Sc", "Sc", "Si", "Si", "Si", "Si", "Si", "Si", "Si", "Si", "Sc", "Sc", "Sc", "Sc", "Sc", "Sc", "Sc", "Sc", "Si", "Si", "Si", "Si", "Si", "Si", "Si", "Si", "Sc", "Sc", "Sc", "Sc", "Si", "Si", "Si", "Si", "Si", "Si", "Si", "Si", "Si", "Si", "Si", "Si", "Sc", "Sc", "Sc", "Sc", "Sc", "Sc", "Sc", "Sc", "Si", "Si", "Si", "Si", "Si", "Si", "Si", "Si", "Sc", "Sc", "Sc", "Sc", "Si", "Si", "Si", "Si"], "cartesian_positions_angstrom": [[2.074, 3.967, -15.209], [6.114, 4.128, -14.971], [2.076, 10.127, -15.006], [6.101, 10.016, -15.015], [0.118, 5.848, -15.449], [4.073, 5.873, -15.419], [0.044, 11.906, -15.381], [4.124, 11.89, -15.362], [6.067, 1.784, -14.79], [2.065, 7.775, -14.843], [2.104, 1.67, -14.707], [6.15, 7.674, -14.679], [2.163, 5.601, -13.483], [0.106, 2.972, -13.344], [0.093, 9.258, -13.278], [4.04, 3.12, -13.292], [4.064, 9.092, -13.298], [4.053, 0.17, -12.671], [0.024, 0.183, -12.585], [7.972, 6.071, -12.019], [6.062, 4.019, -11.52], [2.006, 8.009, -11.543], [6.044, 8.091, -11.509], [1.979, 3.967, -11.426], [2.096, 11.988, -11.172], [5.987, 12.048, -11.137], [5.864, 6.035, -10.014], [2.105, 6.019, -9.968], [6.071, 2.158, -9.92], [1.98, 9.866, -9.91], [6.056, 9.911, -9.883], [1.995, 2.04, -9.87], [7.997, 6.03, -8.649], [4.011, 10.008, -8.517], [4.042, 2.029, -8.519], [4.003, 6.026, -8.469], [8.033, 2.008, -8.468], [0.012, 10.034, -8.468], [-0.001, 4.048, -7.133], [8.024, 7.999, -7.126], [4.02, 12.044, -7.117], [8.034, 12.046, -7.059], [4.014, 8.051, -7.055], [4.015, 3.992, -7.063], [6.013, -0.004, -5.67], [6.037, 4.025, -5.675], [6.035, 8.02, -5.67], [2.025, 0.001, -5.671], [1.992, 4.028, -5.677], [1.99, 8.018, -5.674], [6.022, 10.037, -4.256], [6.022, 2.007, -4.256], [6.022, 6.022, -4.256], [2.007, 10.037, -4.256], [2.007, 2.007, -4.256], [2.007, 6.022, -4.256], [0.0, 10.037, -2.844], [0.0, 2.007, -2.844], [0.0, 6.022, -2.844], [4.015, 10.037, -2.844], [4.015, 2.007, -2.844], [4.015, 6.022, -2.844], [0.0, 0.0, -1.422], [8.029, 4.015, -1.422], [8.029, 8.029, -1.422], [4.015, 12.044, -1.422], [4.015, 4.015, -1.422], [4.015, 8.029, -1.422], [6.022, 0.0, 0.0], [6.022, 4.015, 0.0], [6.022, 8.029, 0.0], [2.007, 0.0, 0.0], [2.007, 4.015, 0.0], [2.007, 8.029, 0.0], [6.022, 10.037, 1.411], [6.022, 2.007, 1.411], [6.022, 6.022, 1.411], [2.007, 10.037, 1.411], [2.007, 2.007, 1.411], [2.007, 6.022, 1.411], [0.0, 10.037, 2.822], [0.0, 2.007, 2.822], [0.0, 6.022, 2.822], [4.015, 10.037, 2.822], [4.015, 2.007, 2.822], [4.015, 6.022, 2.822], [0.0, 0.0, 4.245], [8.029, 4.015, 4.245], [8.029, 8.029, 4.245], [4.015, 12.044, 4.245], [4.015, 4.015, 4.245], [4.015, 8.029, 4.245], [6.018, 0.059, 5.658], [6.015, 4.026, 5.664], [6.021, 7.958, 5.665], [2.004, 0.06, 5.656], [2.004, 4.019, 5.653], [2.005, 7.961, 5.662], [2.057, 10.035, 6.943], [6.08, 10.03, 6.945], [2.009, 2.067, 7.133], [6.012, 2.066, 7.137], [1.924, 5.958, 7.158], [5.923, 5.967, 7.178], [4.078, 10.024, 8.3], [0.067, 10.038, 8.309], [-0.007, 2.161, 8.561], [7.924, 5.861, 8.607], [4.001, 2.127, 8.577], [3.882, 5.899, 8.625], [0.289, 0.018, 9.687], [4.364, -0.035, 9.677], [7.958, 8.028, 9.704], [3.964, 8.076, 9.752], [3.677, 3.979, 10.345], [7.683, 3.972, 10.374], [5.958, 8.138, 11.142], [2.406, 11.964, 11.11], [6.376, 11.905, 11.128], [1.935, 8.221, 11.199], [1.584, 3.865, 11.856], [5.58, 3.906, 11.865], [7.643, 9.84, 12.254], [2.478, 10.134, 12.676], [1.218, 1.151, 13.044], [5.204, 1.225, 12.961], [1.317, 6.398, 13.045], [5.312, 6.494, 13.054], [3.242, 8.025, 14.335], [7.32, 8.052, 14.38], [3.239, 2.117, 14.544], [7.237, 2.055, 14.532], [7.227, 11.742, 14.536], [3.243, 11.829, 14.599], [7.29, 5.728, 14.735], [3.269, 5.71, 14.788], [5.193, 9.955, 14.932], [5.275, 3.922, 14.987], [1.247, 3.913, 15.014], [1.25, 10.02, 15.095], [1.258, 6.946, 16.438], [1.237, 0.952, 16.46], [5.25, 6.938, 16.436], [5.242, 0.94, 16.446], [3.261, 8.885, 16.549], [3.254, 2.923, 16.702], [7.241, 8.895, 16.581], [7.254, 2.91, 16.683], [3.245, 11.169, 17.009], [3.248, 5.196, 17.218], [7.245, 11.171, 16.974], [7.26, 5.2, 17.173], [1.239, 9.685, 18.448], [1.222, 3.649, 18.492], [5.239, 9.69, 18.442], [5.258, 3.646, 18.495], [3.244, 7.497, 18.414], [3.24, 1.379, 18.438], [7.256, 7.465, 18.413], [7.25, 1.383, 18.441], [3.238, 11.04, 19.822], [3.24, 4.994, 19.862], [7.253, 11.033, 19.832], [7.25, 5.008, 19.891], [3.239, 8.748, 20.529], [3.238, 2.699, 20.543], [7.249, 8.719, 20.546], [7.25, 2.703, 20.54], [1.227, 0.851, 20.201], [1.244, 6.868, 20.175], [5.248, 0.85, 20.206], [5.234, 6.868, 20.173], [1.213, 10.086, 21.9], [1.23, 4.064, 21.926], [5.262, 10.092, 21.905], [5.239, 4.064, 21.934], [3.236, 12.324, 21.95], [3.238, 6.275, 21.967], [7.257, 12.321, 21.968], [7.246, 6.334, 21.956], [3.237, 2.55, 23.301], [3.235, 8.553, 23.164], [7.249, 2.533, 23.308], [7.252, 8.596, 23.349], [1.245, 0.757, 23.952], [1.205, 6.772, 23.91], [5.22, 0.751, 23.962], [5.254, 6.774, 23.931], [3.239, 10.833, 23.718], [3.238, 4.832, 23.8], [7.261, 10.878, 23.795], [7.25, 4.831, 23.763]]}}], "notes_on_the_results": {"notes": ["in cell 1 the two interfaces together are rich in the semiconductor's anions, as the search could choose among a face's endings and add atoms; a real contact with fewer to draw on could have another barrier", "the search could add or remove atoms at the chemical potentials given, as if from a reservoir, and the interface energy includes what that gained; had the two crystals been their only source, with pure elements left over or the alloy's proportions shifted, the same cells would give 1.04 J/m², or less if those elements reacted in turn", "along (001) this ordered alloy is a stack of pure planes, and the search tried only three of each face's four endings, so which parent compound's layer meets the contact, and a surplus of up to a plane, may come from that limit or from only a slight preference"]}, "run_times": ["structure search with the learned potential PET-MAD (192 atoms): 982 s on 16 vCPUs (AMD EPYC).", "r²SCAN relaxation in our DFT code (192 atoms): 252 s on 16 vCPUs (AMD EPYC).", "r²SCAN single point in our DFT code (192 atoms): 326 s on 60 vCPUs (Intel Xeon)."]}